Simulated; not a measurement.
{"formula": "Sr4Sb2S", "space_group": "Cmce", "property": "Bader charges", "method": {"name": "r²SCAN+rVV10, with Bader's analysis of the density", "program": "our DFT code", "known_error": "In our tests on over 100 crystals, our DFT code's and VASP's mean charges of an element differed by 0.01 e in the median, and by about 0.3 e at most, in perchlorates, where our DFT code's match a calculation with all the electrons."}, "notes": ["A Bader charge is not an oxidation state: in a salt it's usually smaller, and in an alloy it also counts how the atoms share the space.", "Our own script averages the atoms' charges, and gives any maximum of the density on a bond between two like atoms of a non-metal or metalloid to those atoms.", "The values leave out spin–orbit coupling.", "The remaining notes are on the crystal's structure and ground state.", "The gap in r²SCAN+rVV10 is typically 20 to 30% too narrow, by our tests.", "With spin–orbit coupling a gap in r²SCAN+rVV10 is usually too narrow, so it needn't be nearer the real one than the gap without."], "structure": {"cell": {"a": 7.477, "b": 16.619, "c": 8.2}, "sites": [["Sr", "8e", 0.25, 0.022, 0.25], ["Sr", "8f", 0, 0.1793, 0.9169], ["Sb", "8f", 0, 0.1322, 0.528], ["S", "4a", 0, 0, 0]], "relaxed_in": "r²SCAN+rVV10", "starting_structure": "a calculated one from the Alexandria database"}, "values": {"mean_charges_e": {"Sr": 1.43, "Sb": -2.07, "S": -1.56}, "mean_basin_volumes_Å3": {"Sr": 22.4, "Sb": 66.6, "S": 31.8}}, "ground_state": {"method": "r²SCAN+rVV10", "program": "our DFT code", "energy_above_hull_meV_per_atom": 78, "magnetic_order": "none"}, "run_times": {"this_property": ["Our DFT code, r²SCAN+rVV10 single point with Bader charges (14 atoms, 90 k-points): 14 s on 16 vCPUs (AMD EPYC)."]}}